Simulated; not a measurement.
{"formula": "Ba3Cu17AgP6", "space_group": "C2/m", "property": "electric field gradients and quadrupole couplings", "method": {"name": "r²SCAN", "program": "dft", "known_error": "In our tests on 74 crystals, 83 quadrupole couplings of various elements lay typically 10% from the measured ones, and within 25% four times in five, though small ones can be far off."}, "notes": ["The gradients are for atoms at rest. Vzz is the tensor's principal value of largest size. A coupling is the size of eQVzz/h, for the isotope's tabulated quadrupole moment Q (Stone, IAEA, INDC(NDS)-0833, 2021). A site's number counts its element's sites in the structure's order."], "caution": "Some of these results are doubtful; see the notes after them.", "values": {"sites": {"Ba1": {"Vzz_1e21_V_per_m2": -5.74, "asymmetry": 0.22, "isotope": "137Ba", "quadrupole_coupling_size_MHz": 32.8, "highest_NQR_line_MHz": 16.5}, "Ba2": {"Vzz_1e21_V_per_m2": -4.48, "asymmetry": 0.03, "isotope": "137Ba", "quadrupole_coupling_size_MHz": 25.5, "highest_NQR_line_MHz": 12.8}, "Cu1": {"Vzz_1e21_V_per_m2": 1.05, "asymmetry": 0.35, "Vzz_axis": "along b", "isotope": "63Cu", "quadrupole_coupling_size_MHz": 5.61, "highest_NQR_line_MHz": 2.86}, "Cu2": {"Vzz_1e21_V_per_m2": 0.91, "asymmetry": 0.11, "Vzz_axis": "at 56° to its shortest bond (to Cu)", "isotope": "63Cu", "quadrupole_coupling_size_MHz": 4.86, "highest_NQR_line_MHz": 2.43}, "Cu3": {"Vzz_1e21_V_per_m2": -0.46, "asymmetry": 0.2, "Vzz_axis": "along b", "isotope": "63Cu", "quadrupole_coupling_size_MHz": 2.44, "highest_NQR_line_MHz": 1.23}, "Cu4": {"Vzz_1e21_V_per_m2": 3.32, "asymmetry": 0.95, "Vzz_axis": "at 88° to its shortest bond (to P)", "isotope": "63Cu", "quadrupole_coupling_size_MHz": 17.7, "highest_NQR_line_MHz": 10.1}, "Cu5": {"Vzz_1e21_V_per_m2": 3.29, "asymmetry": 0.99, "isotope": "63Cu", "quadrupole_coupling_size_MHz": 17.5, "highest_NQR_line_MHz": 10.1}, "Cu6": {"Vzz_1e21_V_per_m2": -3.22, "asymmetry": 0.87, "Vzz_axis": "at 26° to its shortest bond (to P)", "isotope": "63Cu", "quadrupole_coupling_size_MHz": 17.1, "highest_NQR_line_MHz": 9.58}, "Ag": {"Vzz_1e21_V_per_m2": 4.73, "asymmetry": 0.15}, "P1": {"Vzz_1e21_V_per_m2": 3.54, "asymmetry": 0.56}, "P2": {"Vzz_1e21_V_per_m2": 3.99, "asymmetry": 0.3}, "P3": {"Vzz_1e21_V_per_m2": 4.21, "asymmetry": 0.12}}}, "structure": {"cell": {"a": 17.465, "b": 5.783, "c": 10.473, "beta": 123.75}, "sites": [["Ba", "2a", 0, 0, 0], ["Ba", "4i", 0.3373, 0, 0.0128], ["Cu", "2c", 0, 0, 0.5], ["Cu", "4i", 0.1749, 0, 0.4975], ["Cu", "4i", 0.33, 0, 0.4996], ["Cu", "8j", 0.0346, 0.2324, 0.3312], ["Cu", "8j", 0.1482, 0.2302, 0.6694], ["Cu", "8j", 0.1919, 0.2529, 0.3228], ["Ag", "2d", 0, 0.5, 0.5], ["P", "4i", 0.0938, 0, 0.7813], ["P", "4i", 0.237, 0, 0.2089], ["P", "4i", 0.4308, 0, 0.79]], "relaxed_in": "r²SCAN", "starting_structure": "a calculated one from the Materials Project"}, "ground_state": {"method": "r²SCAN", "program": "dft", "energy_above_hull_meV_per_atom": 2, "magnetic_order": "none"}, "notes_on_the_results": {"notes": ["At Cu1, a coarser mesh of k-points changes the gradient by 9%.", "At Cu3, a coarser mesh of k-points changes the gradient by 13%.", "By Löwdin's projections, Cu4's d orbitals hold 9.76 electrons, and dxy + dx²−y² − (dxz + dyz)/2 − dz² is −0.05, with z along the axis of Vzz; Cu5's d orbitals hold 9.76 electrons, and dxy + dx²−y² − (dxz + dyz)/2 − dz² is −0.05, with z along the axis of Vzz; Cu6's d orbitals hold 9.75 electrons, and dxy + dx²−y² − (dxz + dyz)/2 − dz² is +0.07, with z along the axis of Vzz. These counts move charge from anions to cations, so they compare only between sites with like neighbours, and to about 0.03 electron. A positive imbalance makes Vzz more positive, but uneven p orbitals, which aren't counted, often outweigh it.", "At Ba1, Ba2, Ag, P1, P2 and P3, a coarser mesh of k-points may change the gradient by up to a quarter, or by 0.04 × 10²¹ V/m² where it is small.", "Where the asymmetry is near 1, Vzz's sign and axis say little."]}, "run_times": {"this_property": ["r²SCAN single point with electric field gradients, 2 runs (27 atoms): 48 s (135 k-points) and 70 s (240 k-points) on 16 vCPUs (Intel Xeon).", "r²SCAN single point (27 atoms, 225 k-points): 61 s on 16 vCPUs (Intel Xeon).", "Together these used 48 vCPU-minutes."]}}